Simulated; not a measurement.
{"formula": "Pr2O3", "space_group": "P-3m1", "property": "relaxed structure and ground state", "method": {"name": "r²SCAN+rVV10", "program": "our DFT code", "in_general": "The crystal is relaxed with density functional theory in our DFT code, a plane-wave PAW code, using r²SCAN+rVV10, with spin. That is r²SCAN, a meta-GGA functional, with the nonlocal rVV10 term for dispersion forces. DFT starts from a learned potential's guess (PET-MAD or PET-OMat) where that lies near the starting structure, and from the starting structure too where the guess goes far. A few collinear magnetic orders are tried wherever a moment survives, and the relaxation keeps the starting symmetry unless such an order lowers it. All this is at 0 K, for perfectly ordered crystals, without zero-point energy, spin–orbit coupling or a Hubbard U.", "caveats": ["Holding 4f in the core leaves false steps in formation energy. Beyond La's own error against measurement, our sesquioxides in plain r²SCAN are bound too weakly by 0.4 eV for each Pr, 0.25 for Nd and 0.1 for Sm, and too strongly by up to 0.1 for Tb to Er and 0.2 for Tm.", "The steps are smaller in alloys. The energy above competing phases mostly cancels these steps. A frozen 4f shell overstates the lanthanides' contraction. In our r²SCAN tests against measured cells, insulators' volumes were typically 2% too large with Pr or Nd and 1 to 2% too small with Dy to Tm, against 0.5% too large with Y, La or Lu.", "A structure of 1926 has it in P321. This is the accepted one, in P-3m1.", "Our PAW files hold the 4f electrons of Pr in the core, as those of a trivalent ion, so its 4f moments and levels are left out unless a method treats that shell by name."]}, "notes": ["Pr is calculated as trivalent, with its 4f electrons held in the core, so their moment and levels are left out. Its PAW file is pslibrary's, regenerated by Quantum ESPRESSO 7.5's atomic code with an added f projector that was set by agreement with VASP.", "Holding 4f in the core leaves false steps in formation energy. Beyond La's own error against measurement, our sesquioxides in plain r²SCAN are bound too weakly by 0.4 eV for each Pr, 0.25 for Nd and 0.1 for Sm, and too strongly by up to 0.1 for Tb to Er and 0.2 for Tm. Gd's and Lu's, with 4f in the valence, are 0.15 and 0.2 too weak on that scale. The steps are smaller in alloys. The energy above competing phases mostly cancels these steps. A frozen 4f shell overstates the lanthanides' contraction. In our r²SCAN tests against measured cells, insulators' volumes were typically 2% too large with Pr or Nd and 1 to 2% too small with Dy to Tm, against 0.5% too large with Y, La or Lu."], "values": {"volume_Å3_per_atom": 15.82, "density_g_per_cm3": 6.92, "formation_energy_eV_per_atom": -3.606, "band_gap_eV": 4.13, "least_direct_gap_eV": 4.45, "magnetic_order_without_4f_moments": "none"}, "structure": {"cell": {"a": 3.888, "c": 6.041}, "sites": [["Pr", "2d", "1/3", "2/3", 0.2466], ["O", "1a", 0, 0, 0], ["O", "2d", "1/3", "2/3", 0.6459]], "relaxed_in": "r²SCAN+rVV10", "starting_structure": "a calculated one from the Materials Project", "before_relaxation": {"space_group": "P-3m1", "cell": {"a": 3.889, "c": 6.059}, "sites": [["Pr", "2d", "1/3", "2/3", 0.2472], ["O", "1a", 0, 0, 0], ["O", "2d", "1/3", "2/3", 0.6455]]}}, "notes_on_the_results": {"notes": ["Relaxed Pr₂O₃: space group P-3m1, 5 atoms in the primitive cell, 15.82 Å³ per atom, 6.92 g/cm³", "Neighbours: Pr has 7 O (3 at 2.34, 1 at 2.41 and 3 at 2.69 Å). O1 has 6 Pr at 2.69 Å. O2 has 4 Pr (3 at 2.34 and 1 at 2.41 Å). The shortest Pr–Pr distance is 3.73 Å.", "Formation energy: −3.606 eV per atom, from double hcp Pr (space group P6_3/mmc) and O₂ molecules.", "Magnetism: no moments survive from a start with parallel spins. Pr's 4f moment is left out, since its 4f electrons are held in the core.", "Band gap (r²SCAN+rVV10): 4.13 eV, indirect, from Γ to K. The least direct gap is 4.45 eV, at K."]}, "run_times": {"this_calculation": ["Our DFT code, r²SCAN+rVV10 single point, 2 runs (5 atoms): 8 s (144 k-points, spin-polarised) and 10 s (576 k-points) on 4 vCPUs.", "Our DFT code, r²SCAN+rVV10 relaxation (5 atoms, 144 k-points, 7 steps): 16 s on 4 vCPUs (AMD EPYC).", "Our DFT code, r²SCAN+rVV10 single point with band energies, 2 runs (5 atoms, 144 k-points): 4 s (bands at 8 k-points) and 5 s (bands at 100 k-points) on 4 vCPUs (AMD EPYC).", "Together these used 2.9 vCPU-minutes."]}}